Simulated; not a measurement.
{"formula": "BiGeSbO6", "space_group": "P-31c", "property": "phonon spectrum", "method": {"name": "harmonic phonons by finite displacements in r²SCAN", "program": "The DFT code for the forces and phonopy 4.13 for the interpolation, with our own scripts for the force constants and sums", "known_error": "In our tests of r²SCAN on insulators without moments, the highest optical frequency at Γ, without any longitudinal shift, was typically 1.3% from the measured one (91 crystals) and the entropy at 298 K 1.2% (62), with nine in ten within about 6 and 4%, but one soft polar mode was 30% too low."}, "notes": ["The force constants are from frozen waves at 4 distinct wavevectors, on a superlattice that is at least 10 Å across.", "The LO–TO splitting is from Born charges and ε∞ found by perturbation theory with r²SCAN.", "The sums over the modes are given whether or not the crystal survives to each temperature, and leave out anharmonicity and thermal expansion.", "An instability between the calculated wavevectors could be missed, as could a weak one to a uniform strain.", "The Debye temperature is that of a Debye spectrum with the same mean frequency, and can lie far from the usual one, which rests on the sound waves.", "The dispersion's lines are in the reciprocal axes of the conventional cell, and run from Γ up to the wave that doubles the primitive cell. A point with * is interpolated, which is least sure for the lowest branches, and can make a real mode imaginary. At ζ = 0 the longitudinal modes have their shift for that direction.", "The vibrations are calculated without spin–orbit coupling, which can shift them with such heavy atoms.", "The remaining notes are on the crystal's structure and ground state.", "With spin–orbit coupling a gap in r²SCAN is usually too narrow, so it needn't be nearer the real one than the gap without."], "structure": {"cell": {"a": 5.139, "c": 10.026}, "sites": [["Bi", "2b", 0, 0, 0], ["Ge", "2c", "1/3", "2/3", 0.25], ["Sb", "2d", "2/3", "1/3", 0.25], ["O", "12i", 0.0121, 0.378, 0.1433]], "relaxed_in": "r²SCAN", "starting_structure": "a calculated one from the Alexandria database"}, "values": {"has_imaginary_modes": false, "highest_frequency_cm-1": 713, "optical_frequencies_at_gamma_cm-1": [77, 77, 98, 98, 101, 101, 107, 132, 150, 164, 166, 212, 212, 243, 243, 258, 304, 304, 308, 324, 324, 331, 337, 337, 341, 341, 352, 388, 388, 463, 463, 467, 494, 494, 524, 524, 533, 533, 561, 561, 583, 611, 646, 646, 646, 648, 681, 681, 686, 693, 702], "frequencies_at_zone_boundary_cm-1": {"M": [47, 69, 78, 78, 86, 87, 92, 92, 120, 133, 139, 153, 209, 210, 210, 229, 229, 242, 249, 273, 280, 286, 292, 298, 299, 307, 347, 364, 379, 383, 423, 434, 456, 475, 486, 491, 509, 510, 531, 565, 572, 582, 585, 592, 606, 612, 629, 648, 660, 665, 689, 694, 698, 703], "A": [50, 50, 50, 50, 81, 81, 104, 104, 104, 104, 165, 165, 168, 168, 228, 228, 228, 228, 291, 291, 315, 315, 315, 315, 339, 339, 339, 339, 345, 345, 427, 427, 427, 427, 511, 511, 511, 511, 541, 541, 541, 541, 587, 587, 647, 647, 667, 667, 667, 667, 689, 689, 700, 700], "L": [73, 73, 75, 75, 83, 83, 93, 93, 132, 132, 144, 144, 208, 208, 216, 216, 239, 239, 275, 275, 284, 284, 289, 289, 302, 302, 357, 357, 383, 383, 451, 451, 473, 473, 481, 481, 498, 498, 547, 547, 570, 570, 585, 585, 598, 598, 654, 654, 662, 662, 695, 695, 696, 696]}, "dispersion_cm-1": {"(ζ, 0, 0)": {"ζ = 0": [0, 0, 0, 77, 77, 98, 98, 101, 107, 132, 136, 150, 164, 166, 212, 213, 243, 243, 258, 304, 308, 315, 324, 324, 331, 337, 337, 341, 341, 352, 388, 448, 463, 463, 467, 494, 524, 524, 526, 533, 561, 561, 583, 611, 624, 645, 646, 648, 681, 681, 686, 693, 701, 702], "ζ = 1/4*": [42, 59, 69, 80, 95, 97, 100, 105, 111, 121, 149, 151, 156, 165, 218, 221, 222, 244, 274, 296, 301, 302, 309, 315, 318, 331, 343, 351, 353, 366, 417, 438, 462, 463, 476, 504, 512, 514, 533, 544, 552, 559, 573, 608, 616, 621, 654, 657, 663, 667, 690, 695, 700, 708], "ζ = 1/2": [47, 69, 78, 78, 86, 87, 92, 92, 120, 133, 139, 153, 209, 210, 210, 229, 229, 242, 249, 273, 280, 286, 292, 298, 299, 307, 347, 364, 379, 383, 423, 434, 456, 475, 486, 491, 509, 510, 531, 565, 572, 582, 585, 592, 606, 612, 629, 648, 660, 665, 689, 694, 698, 703]}, "(ζ, ζ, 0)": {"ζ = 0": [0, 0, 0, 77, 77, 98, 98, 101, 107, 132, 136, 150, 164, 166, 212, 213, 243, 243, 258, 304, 308, 315, 324, 324, 331, 337, 337, 341, 341, 352, 388, 448, 463, 463, 467, 494, 524, 524, 526, 533, 561, 561, 583, 611, 624, 645, 646, 648, 681, 681, 686, 693, 701, 702], "ζ = 1/3*": [71, 71, 77, 79, 79, 84, 122, 122, 135, 139, 141, 141, 202, 202, 213, 213, 230, 230, 267, 267, 286, 286, 299, 306, 306, 328, 329, 329, 381, 403, 445, 457, 457, 459, 481, 484, 484, 526, 549, 549, 550, 579, 587, 587, 595, 595, 649, 649, 666, 666, 684, 698, 698, 701], "ζ = 1/2": [47, 69, 78, 78, 86, 87, 92, 92, 120, 133, 139, 153, 209, 210, 210, 229, 229, 242, 249, 273, 280, 286, 292, 298, 299, 307, 347, 364, 379, 383, 423, 434, 456, 475, 486, 491, 509, 510, 531, 565, 572, 582, 585, 592, 606, 612, 629, 648, 660, 665, 689, 694, 698, 703]}, "(0, 0, ζ)": {"ζ = 0": [0, 0, 0, 77, 77, 98, 98, 101, 101, 132, 150, 164, 164, 170, 212, 212, 243, 243, 284, 304, 304, 308, 324, 324, 331, 337, 337, 341, 341, 352, 388, 388, 463, 463, 494, 494, 524, 524, 533, 533, 561, 561, 583, 590, 645, 646, 646, 648, 681, 681, 686, 693, 698, 702], "ζ = 1/4*": [26, 26, 42, 68, 68, 101, 101, 103, 103, 113, 159, 165, 165, 170, 217, 217, 239, 239, 286, 301, 308, 308, 322, 322, 337, 338, 338, 340, 340, 350, 400, 400, 453, 453, 499, 499, 521, 521, 535, 535, 553, 553, 584, 589, 646, 648, 653, 653, 677, 677, 686, 691, 699, 701], "ζ = 1/2": [50, 50, 50, 50, 81, 81, 104, 104, 104, 104, 165, 165, 168, 168, 228, 228, 228, 228, 291, 291, 315, 315, 315, 315, 339, 339, 339, 339, 345, 345, 427, 427, 427, 427, 511, 511, 511, 511, 541, 541, 541, 541, 587, 587, 647, 647, 667, 667, 667, 667, 689, 689, 700, 700]}}, "density_of_states": {"bin_width_cm-1": 40, "percent_of_modes": [0, 7, 8, 7, 3, 7, 5, 10, 6, 3, 2, 6, 7, 5, 7, 4, 7, 7]}, "mean_frequency_cm-1": 372, "mean_frequency_by_element_cm-1": {"Bi": 92, "Ge": 277, "Sb": 241, "O": 457}, "debye_temperature_of_the_mean_frequency_K": 714, "widest_gap_cm-1": 0, "zero_point_energy_meV_per_atom": 69.3, "vibrational_free_energy_meV_per_atom": {"50 K": 69, "100 K": 67, "200 K": 58, "298 K": 41, "600 K": -44, "1000 K": -213}, "vibrational_entropy_J_per_K_mol_atoms": {"50 K": 1.7, "100 K": 5.3, "200 K": 12.8, "298 K": 19.4, "600 K": 34.2, "1000 K": 46.3}, "isochoric_heat_capacity_J_per_K_mol_atoms": {"50 K": 3.3, "100 K": 7.5, "200 K": 14.5, "298 K": 18.6, "600 K": 23.0, "1000 K": 24.2}, "isochoric_specific_heat_at_298_K_J_per_g_K": 0.335, "mean_on_site_force_constant_N_per_m": {"Bi": 140, "Ge": 410, "Sb": 605, "O": 226}, "rms_displacement_along_one_axis_at_298_K_Å": {"Bi": 0.077, "Ge": 0.062, "Sb": 0.059, "O": 0.08}, "rms_displacement_along_one_axis_at_0_K_Å": {"Bi": 0.032, "Ge": 0.034, "Sb": 0.029, "O": 0.054}, "rms_displacement_by_axis_at_298_K_Å": {"Bi": {"c": 0.073, "perpendicular to c": 0.078}, "Ge": {"c": 0.071, "perpendicular to c": 0.057}, "Sb": {"c": 0.068, "perpendicular to c": 0.054}, "O": {"c": 0.084, "perpendicular to c": 0.077}}}, "ground_state": {"method": "r²SCAN", "program": "dft", "energy_above_hull_meV_per_atom": 3, "magnetic_order": "none"}, "notes_on_the_results": {"notes": ["The optical frequencies at Γ are without the shift of the longitudinal modes, which takes none above the highest.", "The zone's boundary is listed only where a wave doubles the cell. The softest mode there has 60% of its kinetic energy on Bi, 22% on Sb and 11% on O. Bi moves furthest.", "The spectrum has no gap wider than 6 cm⁻¹.", "The remaining notes are on the crystal's structure and ground state.", "Without spin–orbit coupling, a wide gap in r²SCAN of an oxide of Bi is typically within about 10% of the measured edge of absorption."]}, "run_times": {"this_property": ["r²SCAN single point (18 atoms, 96 k-points): 13 s on 4 vCPUs (AMD EPYC).", "r²SCAN single point, 47 runs: from 9 s (18 atoms, 96 k-points) to 31 s (36 atoms, 48 k-points) on 16 vCPUs (AMD EPYC), summing to 17 min.", "r²SCAN DFPT permittivity and Born charges with their ground state (18 atoms, 48 k-points, further k-points of its own for the field's response): 27 s on 16 vCPUs (AMD EPYC).", "phonopy, phonon spectrum and thermal properties from given force constants (18 atoms): 5 s on 4 vCPUs (AMD EPYC).", "phonopy, phonon density of states from given force constants (18 atoms): 3 s on 4 vCPUs (AMD EPYC).", "phonopy, phonon dispersion from given force constants (18 atoms): 2 s on 4 vCPUs (AMD EPYC).", "Together these used 4.6 vCPU-hours."]}}